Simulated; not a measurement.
{"formula": "Ba4La2RuSbO12", "space_group": "C2/m", "property": "phonon spectrum", "method": {"name": "harmonic phonons by finite displacements in r²SCAN", "program": "The DFT code for the forces and phonopy 4.13 for the interpolation, with our own scripts for the force constants and sums", "known_error": "In our tests of r²SCAN on magnetic insulators, mostly with a U, the highest optical frequency at Γ, without any longitudinal shift, was typically 1% from the measured one and at worst 35% (17 crystals), and the entropy, which lacks the spins' part, up to 22% too low (4)."}, "notes": ["The force constants are from frozen waves at 6 distinct wavevectors, on a superlattice that is at least 12 Å across.", "The LO–TO splitting is from Born charges and ε∞ found by perturbation theory with PBEsol+U, on the crystal as relaxed in PBEsol+U, with a U of 3.5 eV on Ru, so the longitudinal modes and the highest frequency are less sure than the rest.", "The sums over the modes are given whether or not the crystal survives to each temperature, and leave out anharmonicity, thermal expansion and the spins' part.", "An instability between the calculated wavevectors could be missed, as could a weak one to a uniform strain.", "The Debye temperature is that of a Debye spectrum with the same mean frequency, and can lie far from the usual one, which rests on the sound waves.", "The dispersion's lines are in the reciprocal axes of the conventional cell, and run from Γ up to the wave that doubles the primitive cell. A point with * is interpolated, which is least sure for the lowest branches, and can make a real mode imaginary. At ζ = 0 the longitudinal modes have their shift for that direction.", "Wavevectors q are in the reciprocal axes of the conventional cell.", "The values leave out spin–orbit coupling.", "The remaining notes are on the crystal's structure and ground state.", "The magnetic orders were compared without spin–orbit coupling, which is strong on Ru, and can change which is lowest.", "r²SCAN can choose the wrong magnetic order, or give one to a crystal that really has none."], "caution": "The crystal's structure or ground state is in some doubt; see the notes after the results.", "values": {"has_imaginary_modes": false, "highest_frequency_cm-1": 731, "optical_frequencies_at_gamma_cm-1": [45, 52, 54, 67, 71, 75, 77, 88, 93, 96, 96, 98, 102, 105, 115, 126, 128, 142, 144, 155, 170, 171, 175, 175, 182, 184, 189, 211, 224, 235, 263, 267, 280, 322, 327, 330, 335, 338, 339, 344, 352, 358, 362, 398, 407, 490, 491, 504, 507, 526, 527, 545, 586, 589, 709, 712, 730], "frequencies_at_zone_boundary_cm-1": {"q = (1, 0, 0)": [31, 57, 62, 63, 64, 75, 77, 79, 82, 82, 83, 86, 102, 104, 109, 115, 121, 122, 133, 144, 152, 158, 168, 169, 172, 180, 184, 185, 191, 192, 213, 240, 260, 261, 269, 277, 317, 330, 333, 338, 339, 344, 351, 360, 391, 402, 407, 419, 485, 489, 508, 509, 528, 546, 585, 589, 657, 704, 712, 714], "q = (0, 0, 1/2)": [40, 44, 46, 47, 70, 73, 75, 76, 81, 82, 85, 86, 94, 94, 99, 107, 111, 112, 114, 117, 118, 120, 154, 163, 173, 174, 176, 179, 215, 224, 224, 229, 244, 257, 270, 272, 318, 327, 334, 339, 342, 344, 351, 358, 373, 386, 393, 421, 488, 489, 505, 509, 527, 527, 586, 589, 682, 697, 724, 727], "q = (1, 0, 1/2)": [46, 51, 62, 65, 71, 72, 76, 76, 76, 80, 97, 100, 103, 106, 108, 114, 125, 134, 138, 140, 140, 142, 166, 168, 172, 175, 176, 182, 198, 198, 230, 236, 256, 264, 271, 273, 321, 329, 333, 336, 344, 344, 350, 355, 396, 404, 408, 416, 485, 486, 510, 512, 527, 536, 585, 589, 682, 686, 710, 714], "q = (1/2, 1/2, 1/2)": [56, 63, 65, 68, 71, 72, 75, 78, 80, 82, 91, 92, 104, 107, 108, 122, 127, 130, 133, 146, 149, 167, 172, 174, 175, 176, 176, 184, 184, 185, 240, 246, 252, 258, 266, 272, 320, 326, 335, 337, 342, 347, 353, 355, 385, 397, 398, 419, 487, 496, 505, 515, 529, 539, 587, 588, 665, 705, 711, 712], "q = (1/2, 1/2, 0)": [64, 64, 68, 69, 70, 71, 73, 78, 80, 80, 91, 92, 109, 112, 120, 122, 136, 140, 140, 141, 150, 151, 161, 161, 170, 173, 177, 177, 190, 196, 248, 251, 252, 255, 264, 271, 321, 324, 334, 337, 340, 344, 353, 358, 391, 398, 404, 413, 483, 495, 504, 509, 529, 542, 587, 588, 687, 690, 708, 711]}, "dispersion_cm-1": {"(ζ, 0, 0)": {"ζ = 0": [0, 0, 0, 45, 52, 54, 67, 71, 75, 78, 88, 93, 96, 96, 98, 102, 108, 125, 126, 128, 142, 144, 155, 170, 171, 175, 178, 184, 187, 211, 224, 235, 235, 264, 267, 280, 322, 330, 330, 338, 339, 340, 352, 358, 362, 387, 398, 407, 491, 504, 507, 526, 527, 529, 566, 586, 665, 709, 712, 730], "ζ = 1/2*": [38, 49, 52, 66, 68, 69, 71, 78, 83, 84, 85, 91, 92, 96, 103, 113, 115, 116, 122, 134, 136, 138, 161, 167, 168, 176, 176, 184, 197, 219, 222, 231, 247, 267, 270, 272, 322, 324, 332, 334, 345, 349, 349, 354, 378, 398, 404, 410, 487, 492, 511, 516, 525, 546, 569, 587, 677, 688, 711, 728], "ζ = 1": [31, 57, 62, 63, 64, 75, 77, 79, 82, 82, 83, 86, 102, 104, 109, 115, 121, 122, 133, 144, 152, 158, 168, 169, 172, 180, 184, 185, 191, 192, 213, 240, 260, 261, 269, 277, 317, 330, 333, 338, 339, 344, 351, 360, 391, 402, 407, 419, 485, 489, 508, 509, 528, 546, 585, 589, 657, 704, 712, 714]}, "(0, ζ, 0)": {"ζ = 0": [0, 0, 0, 45, 52, 54, 67, 72, 75, 77, 88, 93, 96, 96, 102, 105, 115, 119, 126, 128, 142, 144, 155, 170, 171, 175, 182, 184, 189, 208, 222, 227, 246, 263, 267, 280, 327, 330, 333, 335, 338, 344, 352, 358, 362, 372, 398, 407, 490, 504, 507, 526, 527, 545, 555, 589, 666, 709, 712, 730], "ζ = 1/2*": [54, 65, 65, 67, 73, 74, 75, 76, 81, 91, 93, 95, 106, 111, 116, 118, 130, 132, 145, 147, 147, 155, 165, 170, 170, 175, 183, 184, 187, 187, 245, 252, 256, 259, 263, 268, 321, 323, 334, 340, 342, 343, 346, 356, 389, 396, 410, 410, 484, 495, 509, 513, 519, 553, 577, 586, 685, 696, 700, 716], "ζ = 1": [31, 57, 62, 63, 64, 75, 77, 79, 82, 82, 83, 86, 102, 104, 109, 115, 121, 122, 133, 144, 152, 158, 168, 169, 172, 180, 184, 185, 191, 192, 213, 240, 260, 261, 269, 277, 317, 330, 333, 338, 339, 344, 351, 360, 391, 402, 407, 419, 485, 489, 508, 509, 528, 546, 585, 589, 657, 704, 712, 714]}, "(0, 0, ζ)": {"ζ = 0": [0, 0, 0, 45, 52, 54, 67, 71, 75, 77, 89, 93, 96, 96, 98, 102, 106, 126, 126, 128, 142, 144, 155, 170, 171, 175, 177, 184, 186, 211, 224, 235, 237, 265, 267, 281, 322, 328, 330, 338, 339, 344, 352, 358, 362, 387, 398, 420, 490, 491, 504, 507, 526, 527, 586, 589, 666, 709, 712, 730], "ζ = 1/4*": [21, 26, 45, 55, 55, 57, 68, 73, 76, 80, 87, 90, 94, 94, 100, 102, 109, 118, 121, 122, 132, 141, 153, 162, 171, 175, 176, 178, 209, 213, 224, 235, 239, 263, 266, 277, 320, 327, 333, 339, 340, 344, 351, 359, 366, 390, 393, 421, 489, 490, 504, 508, 526, 527, 586, 589, 673, 703, 719, 730], "ζ = 1/2": [40, 44, 46, 47, 70, 73, 75, 76, 81, 82, 85, 86, 94, 94, 99, 107, 111, 112, 114, 117, 118, 120, 154, 163, 173, 174, 176, 179, 215, 224, 224, 229, 244, 257, 270, 272, 318, 327, 334, 339, 342, 344, 351, 358, 373, 386, 393, 421, 488, 489, 505, 509, 527, 527, 586, 589, 682, 697, 724, 727]}}, "density_of_states": {"bin_width_cm-1": 40, "percent_of_modes": [1, 13, 13, 10, 12, 3, 8, 0, 13, 3, 3, 0, 7, 3, 3, 0, 1, 5, 1]}, "mean_frequency_cm-1": 274, "mean_frequency_by_element_cm-1": {"Ba": 90, "La": 152, "Ru": 261, "Sb": 244, "O": 359}, "debye_temperature_of_the_mean_frequency_K": 525, "widest_gap_cm-1": 66, "branch_groups": [{"branches": 36, "range_cm-1": [0, 281], "kinetic_energy_percent": {"O": 41, "Ba": 33, "La": 16}}, {"branches": 12, "range_cm-1": [317, 421], "kinetic_energy_percent": {"O": 81}}, {"branches": 8, "range_cm-1": [483, 591], "kinetic_energy_percent": {"O": 95}}, {"branches": 4, "range_cm-1": [657, 731], "kinetic_energy_percent": {"O": 96}}], "zero_point_energy_meV_per_atom": 50.9, "vibrational_free_energy_meV_per_atom": {"50 K": 50, "100 K": 47, "200 K": 32, "298 K": 9, "600 K": -102, "1000 K": -307}, "vibrational_entropy_J_per_K_mol_atoms": {"50 K": 3.0, "100 K": 8.9, "200 K": 19.2, "298 K": 26.9, "600 K": 42.7, "1000 K": 55.0}, "isochoric_heat_capacity_J_per_K_mol_atoms": {"50 K": 5.8, "100 K": 11.5, "200 K": 17.9, "298 K": 20.9, "600 K": 23.7, "1000 K": 24.5}, "isochoric_specific_heat_at_298_K_J_per_g_K": 0.336, "mean_on_site_force_constant_N_per_m": {"Ba": 80, "La": 228, "Ru": 523, "Sb": 566, "O": 153}, "rms_displacement_along_one_axis_at_298_K_Å": {"Ba": 0.098, "La": 0.069, "Ru": 0.059, "Sb": 0.058, "O": 0.115}, "rms_displacement_along_one_axis_at_0_K_Å": {"Ba": 0.04, "La": 0.031, "Ru": 0.03, "Sb": 0.028, "O": 0.066}, "rms_displacement_by_axis_at_298_K_Å": {"Ba": {"a": 0.095, "b": 0.104, "c": 0.096}, "La": {"a": 0.07, "b": 0.07, "c": 0.069}, "Ru": {"a": 0.059, "b": 0.06, "c": 0.058}, "Sb": {"a": 0.058, "b": 0.057, "c": 0.058}, "O": {"a": 0.111, "b": 0.122, "c": 0.111}}}, "structure": {"cell": {"a": 10.494, "b": 6.062, "c": 10.58, "beta": 108.97}, "sites": [["Ba", "4i", 0.1222, 0, 0.371], ["Ba", "4i", 0.3707, 0, 0.1155], ["La", "4i", 0.2511, 0, 0.7482], ["Ru", "2a", 0, 0, 0], ["Sb", "2d", 0, 0.5, 0.5], ["O", "4i", 0.0932, 0, 0.8659], ["O", "4i", 0.4212, 0, 0.6479], ["O", "8j", 0.1245, 0.2279, 0.1009], ["O", "8j", 0.131, 0.2678, 0.5952]], "relaxed_in": "r²SCAN", "starting_structure": "a calculated one from the Materials Project"}, "ground_state": {"method": "r²SCAN", "program": "dft", "energy_above_hull_meV_per_atom": 0, "magnetic_order": "antiferromagnetic"}, "notes_on_the_results": {"notes": ["The optical frequencies at Γ are without the shift of the longitudinal modes, which takes none above the highest.", "The zone's boundary is listed only where a wave doubles the cell. The softest mode there has 55% of its kinetic energy on Ba and 44% on O. O moves furthest.", "The forces are those of its calculated antiferromagnetic order at 0 K.", "The remaining notes are on the crystal's structure and ground state.", "The crystal's relaxation began in space group P-1 with 20 atoms in the primitive cell, and ended within 0.03 Å of the higher symmetry of space group C2/m.", "A non-collinear magnetic order, of which none was calculated, is likely to be lower.", "Without a U, the gap in r²SCAN of a compound with moments on an open d shell can be several times too narrow."]}, "run_times": {"this_property": ["r²SCAN single point, 160 runs (spin-polarised): from 26 s (40 atoms, 60 k-points) to 2.0 min (80 atoms, 30 k-points) on 16 vCPUs, summing to 3.7 h.", "PBEsol+U single point (40 atoms, 16 k-points, spin-polarised): 14 s on 16 vCPUs (AMD EPYC).", "PBEsol+U relaxation, 2 runs (40 atoms, spin-polarised): 31 s (16 k-points, 7 steps) and 68 s (72 k-points, 2 steps) on 16 vCPUs (AMD EPYC).", "PBEsol+U single point with band energies, 2 runs (40 atoms, 72 k-points, spin-polarised): 81 s (bands at 61 k-points) and 1.8 min (bands at 76 k-points) on 16 vCPUs (AMD EPYC).", "PBEsol+U DFPT permittivity and Born charges with their ground state (40 atoms, 32 k-points, further k-points of its own for the field's response, spin-polarised): 2.8 min on 16 vCPUs (AMD EPYC).", "phonopy, phonon spectrum and thermal properties from given force constants (20 atoms): 5 s on 4 vCPUs (AMD EPYC).", "phonopy, phonon density of states from given force constants (20 atoms): 2 s on 4 vCPUs (AMD EPYC).", "phonopy, phonon dispersion from given force constants (20 atoms): 2 s on 4 vCPUs (AMD EPYC).", "Together these used 61 vCPU-hours."]}}